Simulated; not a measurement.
{"formula": "YbCu3Fe4O12", "space_group": "Im-3", "property": "relaxed structure and formation energy", "method": {"name": "r²SCAN+U (U = 2.5 eV on Fe)", "program": "dft", "known_error": "On oxides and halides with a U in our tests, it missed measured formation enthalpies by 0.03 eV per atom and volumes by 1% on average."}, "notes": ["A learned potential took the relaxation's first steps, and DFT finished it. No distortion of lower symmetry was looked for, except any that an order of spins or orbitals brings, so the crystal may be unstable against one.", "The values with spin–orbit coupling rest on a further run, with no atom moved and the spins started along c. All the others leave it out.", "The hull is built from a list of measured and predicted phases of these elements, in the same method. Most of those were relaxed by a learned potential and then loosely by DFT, which in a few left the potential's cell as it was.", "The energies of the metals with a U, and of O₂, F₂ and Cl₂, each have a shift that is fitted to measured formation enthalpies.", "The states at the Fermi level are averaged over about 0.1 eV.", "The measured crystal that matches it was made under high pressure, and may be only metastable at normal pressure.", "The formation energy is relative to fcc Yb, fcc Cu, Fe's fitted energy and O₂'s fitted energy.", "Our list of phases has no other structure of this formula, so none was compared.", "r²SCAN binds trivalent Yb too weakly, by about 0.6 eV for each Yb atom beyond its usual error, and divalent YbCl₂ by 0.4, in our tests against measurement. It also puts Yb's filled 4f levels too high, which narrows the gap of a compound of divalent Yb or closes it. r²SCAN binds monovalent Cu in oxides too weakly against divalent Cu and the metal, by about 0.1 eV for each Cu atom in our test against measurement. So it makes Cu₂O unstable against CuO and Cu, though the real one is stable.", "Its band edges weren't searched for again with spin–orbit coupling, so its gap with that may be too wide. Its two gaps alone don't show whether spin–orbit coupling has inverted the bands.", "r²SCAN+U can choose the wrong magnetic order, or give one to a crystal that really has none."], "caution": "Some of these results are doubtful; see the notes after them.", "values": {"formation_energy_eV_per_atom": -1.544, "energy_above_hull_meV_per_atom": 35, "band_gap_eV": 0.0, "states_at_fermi_level_per_eV_per_atom": 0.21, "unenhanced_sommerfeld_coefficient_mJ_per_K2_per_mol_of_atoms": 0.51, "density_g_per_cm3": 6.5, "volume_Å3_per_atom": 9.95, "magnetic_order": "antiferromagnetic", "kind_of_order_is_decided_in_this_method": false, "net_moment_μB_per_formula_unit": 0.0, "formation_energy_with_spin_orbit_eV_per_atom": -1.549, "band_gap_with_spin_orbit_eV": 0.07, "dimensions_of_bonding": 3, "is_polar": false, "nearest_neighbours_Å": {"Cu–O": 1.86, "Fe–O": 1.99, "Yb–O": 2.57}, "neighbours": {"Yb": "12 O at 2.57 Å [YbO₁₂ icosahedron]", "Cu": "4 O at 1.86 Å [CuO₄ square, angles 81 to 99°]", "Fe": "6 O at 1.99 Å [FeO₆ octahedron]", "O": "1 Cu at 1.86 Å, 2 Fe at 1.99 Å and 1 Yb at 2.57 Å"}, "shortest_distances_of_other_pairs_Å": {"Yb–Fe": 3.19, "Cu–Fe": 3.19, "Yb–Cu": 3.68, "Cu–Cu": 3.68, "Fe–Fe": 3.68}, "lowest_mixture_of_other_formulas": [{"formula": "Fe2O3", "space_group": "R-3c", "share_of_atoms": 0.5, "formation_energy_eV_per_atom": -1.703, "structure_is_from": "the Materials Project"}, {"formula": "YbCu2O4", "space_group": "I4_1/a", "share_of_atoms": 0.35, "formation_energy_eV_per_atom": -1.828, "structure_is_by_analogy": true}, {"formula": "Cu3O4", "space_group": "P2_1/c", "share_of_atoms": 0.117, "formation_energy_eV_per_atom": -0.753, "structure_is_by_analogy": true}, {"formula": "O2", "share_of_atoms": 0.033}], "energy_above_that_mixture_meV_per_atom": 35}, "measured": ["Measured at 300 K: a = 7.306 Å (Yamada et al., Inorganic Chemistry, 2013; COD 4336933). That crystal was made under high pressure. The relaxed volume is 2.1% larger. In the measured cell, the relaxed fractional coordinates put every atom within 0.10 Å of its measured place. One Cu atom's 4 nearest O in the measured crystal lie at a mean of 1.94 Å, and in the relaxed one the same atoms lie at a mean of 1.86 Å. Either the calculation or the measurement may be at fault, since published coordinates are often much less sure than the cell.", "Measured: volume 9.75 Å³/atom (300 K, diffraction)."], "structure": {"cell": {"a": 7.356}, "sites": [["Yb", "2a", 0, 0, 0], ["Cu", "6b", 0, 0.5, 0.5], ["Fe", "8c", 0.25, 0.25, 0.25], ["O", "24g", 0, 0.1647, 0.3084]], "relaxed_in": "r²SCAN+U (U = 2.5 eV on Fe)", "before_relaxation": {"source": "a measured one from the Crystallography Open Database", "space_group": "Im-3", "cell": {"a": 7.306}, "sites": [["Yb", "2a", 0, 0, 0], ["Cu", "6b", 0, 0.5, 0.5], ["Fe", "8c", 0.25, 0.25, 0.25], ["O", "24g", 0, 0.1747, 0.2999]]}}, "notes_on_the_results": {"notes": ["Through its 12 O, Yb shares faces with 8 Fe, and edges with 6 Cu. Through its 4 O, Cu shares edges with 2 Yb, and corners with 8 Fe. Through its 6 O, Fe shares faces with 2 Yb, and corners with 6 Cu and 6 Fe (Fe–O–Fe 135°).", "The magnetic order is undecided, since the lowest states are too close to rank with confidence.", "A distortion to a lower symmetry shifts atoms by up to 0.02 Å, which is averaged out in the structure that is given. Before that averaging, Yb has 12 O (6 at 2.56 and 6 at 2.59 Å).", "Occupations of the d shells' natural orbitals, out of 1 for each spin, with U = 2.5 eV on Fe: Fe, majority 1.00, 0.99 × 2, 0.98 × 2 and minority 0.28, 0.27, 0.11, 0.09 × 2.", "The electrons with a U may settle in several states, and this is the lowest that a search found in this cell.", "Any gap is under 0.05 eV. Its Fermi level lies about 0.1 eV below a gap of about 0.8 eV, with 2 holes between them for every 40 atoms.", "The crystal comes out as a metal with its U, which suits insulators: a U favours moments, and an order of charges or orbitals that would open a gap can be missed."]}, "run_times": {"relaxation_and_ground_state": ["r²SCAN+U single point, 9 runs (20 atoms): from 50 s (6×6×6 k-mesh, light settings) to 10 min (6×6×6 k-mesh, spin-polarised, light settings) on 4 vCPUs (AMD EPYC), summing to 31 min.", "r²SCAN+U single point, 34 runs (spin-polarised): from 32 s (20 atoms, 5×5×5 k-mesh, light settings) to 16 min (40 atoms, 54 k-points, light settings) on 16 vCPUs (AMD EPYC), summing to 2.7 h.", "r²SCAN+U single point (40 atoms, 250 k-points, spin-polarised): 18 min on 32 vCPUs (AMD EPYC).", "r²SCAN+U search for the lowest filling of the orbitals, 3 runs (spin-polarised, light settings): from 71 s (40 atoms, 2×2×2 k-mesh) to 17 min (20 atoms, 3×3×3 k-mesh) on 4 vCPUs (AMD EPYC), summing to 29 min.", "r²SCAN+U relaxation, 8 runs (spin-polarised): from 1.7 min (20 atoms, 6×6×6 k-mesh, 6 steps) to 32 min (20 atoms, 192 k-points, 14 steps) on 16 vCPUs (AMD EPYC), summing to 99 min.", "r²SCAN+U relaxation, 2 runs (spin-polarised): 13 min (20 atoms, 500 k-points, 5 steps) and 39 min (40 atoms, 108 k-points, 10 steps) on 32 vCPUs (AMD EPYC).", "r²SCAN+U relaxation, with its SCF unconverged, 3 runs (spin-polarised): from 1.9 min (20 atoms, 192 k-points) to 8.8 min (40 atoms, 108 k-points) on 16 vCPUs (AMD EPYC), summing to 16 min.", "r²SCAN+U single point, with its SCF unconverged (40 atoms, 250 k-points, spin-polarised): 22 min on 16 vCPUs (AMD EPYC).", "r²SCAN+U single point with band energies (40 atoms, 250 k-points, bands at 112 k-points, spin-polarised): 24 min on 16 vCPUs (AMD EPYC).", "r²SCAN+U single point with density of states (40 atoms, 54 k-points, 432-point k-mesh for the density of states, spin-polarised): 4.3 min on 16 vCPUs (AMD EPYC).", "r²SCAN+U+SOC single point with density of states, with its SCF unconverged (40 atoms, 54 k-points, 432-point k-mesh for the density of states): 62 min on 16 vCPUs (AMD EPYC).", "r²SCAN+U+SOC single point with density of states (40 atoms, 54 k-points, 432-point k-mesh for the density of states): 65 min on 32 vCPUs (AMD EPYC).", "r²SCAN+U+SOC single point with band energies, with its SCF unconverged, 2 runs (40 atoms, 54 k-points, bands at 10 k-points): 64 min to 1.9 h each on 16 vCPUs (AMD EPYC).", "r²SCAN+U+SOC single point with band energies (40 atoms, 54 k-points, bands at 10 k-points): 1.7 h on 32 vCPUs (Intel Xeon).", "Together these used 282 vCPU-hours."]}}